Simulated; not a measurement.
{"formula": "C12H6F2N2O2", "space_group": "P-1", "property": "band gap", "method": {"name": "HSE06, without phonons or spin–orbit coupling, but for the values that name the coupling", "program": "dft", "known_error": ""}, "notes": ["HSE06's band edges were sought on its k-mesh, at points where the ground state's bands lie at or near their edges, and where its own levels pointed to a narrower gap. So a place that symmetry doesn't fix is usually taken from those bands, and is only rough.", "Coordinates of k are in the reciprocal axes of the conventional cell."], "values": {"band_gap_eV": 3.78, "gap_type": "indirect", "valence_top_at": "zone-boundary point k = (0.5, −0.5, 0.5)", "conduction_bottom_at": "zone-boundary point k = (0, 0, 0.5)", "least_direct_gap_eV": 3.9, "least_direct_gap_at": "near k = (0.34, −0.44, 0.33)", "band_gap_with_spin_orbit_eV": 3.78}, "structure": {"cell": {"a": 7.443, "b": 7.358, "c": 8.911, "alpha": 94.96, "beta": 93.92, "gamma": 95.36}, "sites": [["C", "2i", 0.0609, 0.1353, 0.2703], ["C", "2i", 0.0633, 0.2467, 0.0205], ["C", "2i", 0.0933, 0.6122, 0.2901], ["C", "2i", 0.0869, 0.3702, 0.757], ["C", "2i", 0.1242, 0.8864, 0.7296], ["C", "2i", 0.1273, 0.7781, 0.981], ["C", "2i", 0.1501, 0.1976, 0.1512], ["C", "2i", 0.1608, 0.3131, 0.8973], ["C", "2i", 0.2167, 0.842, 0.8615], ["C", "2i", 0.2304, 0.4177, 0.6718], ["C", "2i", 0.3463, 0.3299, 0.888], ["C", "2i", 0.3552, 0.1363, 0.327], ["H", "2i", 0.1926, 0.9371, 0.6361], ["H", "2i", 0.2073, 0.7468, 0.0796], ["H", "2i", 0.231, 0.4693, 0.5623], ["H", "2i", 0.363, 0.86, 0.8713], ["H", "2i", 0.4532, 0.3004, 0.9669], ["H", "2i", 0.5109, 0.4095, 0.7153], ["O", "2i", 0.1884, 0.0999, 0.3821], ["O", "2i", 0.3344, 0.2021, 0.1865], ["N", "2i", 0.2419, 0.595, 0.3299], ["N", "2i", 0.384, 0.3922, 0.7525], ["F", "2i", 0.4417, 0.9831, 0.3161], ["F", "2i", 0.4622, 0.2579, 0.4221]], "relaxed_in": "r²SCAN+rVV10", "starting_structure": "a measured one from the Crystallography Open Database"}, "ground_state": {"method": "r²SCAN+rVV10", "program": "dft", "energy_above_hull_meV_per_atom": 323, "band_gap_eV": 3.08, "magnetic_order": "none"}, "notes_on_the_results": {"notes": ["Spin–orbit coupling doesn't change the gap in r²SCAN on this structure, and so is taken not to change HSE06's.", "The remaining notes are on the crystal's structure and ground state.", "Its volume ends 8% smaller than in the measured structure from which it began. The calculation leaves out thermal and zero-point expansion."]}, "run_times": {"this_property": ["HSE06 single point with band energies (48 atoms, 12 k-points, bands at 7 k-points): 30 s on 16 vCPUs (AMD EPYC).", "r²SCAN single point, 2 runs (48 atoms): 7 s (3×3×3 k-mesh) and 21 s (90 k-points) on 16 vCPUs (AMD EPYC).", "r²SCAN single point with band energies, 2 runs (48 atoms, 3×3×3 k-mesh): 12 s (bands at 44 k-points) and 24 s (bands at 108 k-points) on 16 vCPUs (AMD EPYC).", "r²SCAN+SOC single point with band energies (48 atoms, 3×3×3 k-mesh, with a search for the band edges over many further k-points): 29 s on 16 vCPUs (AMD EPYC).", "Together these used 33 vCPU-minutes.", "Of these, the runs added for a study of the band edges with spin–orbit coupling (methods run: r²SCAN, r²SCAN+SOC) used 25 vCPU-minutes.", "A calculation may also rest on runs that weren't added for it."]}}